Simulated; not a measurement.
{"formula": "CaBi2O5", "space_group": "Cmcm", "property": "Seebeck coefficient against doping and temperature", "of": {"carriers": "holes"}, "method": {"name": "Boltzmann equation at a constant relaxation time, on r²SCAN's bands with spin–orbit coupling", "program": "The DFT code and BoltzTraP2 26.3.1", "known_error": "In our tests on six undoped semimetals at 300 K, it had the wrong sign in four, and missed the measured coefficients by 9 to 177 μV/K. In later tests with the DFT code on ScAs and WSi₂, whose bands overlap by over 1 eV, it had the right signs, and missed their small coefficients by up to 7 μV/K. Our only test on a doped crystal whose bands overlap by over 0.1 eV in r²SCAN was Cu₃SbSe₄, which is really a semiconductor, and there it missed measured coefficients by up to 340 μV/K. Our checks add no k-points between the lines that a note describes, so a value can occasionally be off by several times what they show, above all where many bands cross near an edge, as in a supercell."}, "notes": ["Each mass is that of one parabolic band with as many holes and the same conductivity or Seebeck coefficient. Those are of the holes alone, and count the undoped crystal's own among them. The Seebeck mass is null where no such band was found.", "While one sign of carrier conducts, the coefficient depends on how the relaxation time changes with energy, and not on its length. The second set of values has scattering in proportion to the density of states, which in doped crystals missed measurements by more, nearly always falling short, and sometimes had the wrong sign. Among undoped semimetals it had the measured sign in CoSi, NbP, NbAs, TaAs and ScAs, but on r²SCAN's bands not in Fe₂VAl.", "Doping only moves the Fermi level in the static crystal's bands, which is crude at 10²¹ per cm³. Phonon drag and polarons are left out, and whether the crystal can be so doped or so heated isn't calculated."], "caution": "Some of these results are doubtful; see the notes after them.", "structure": {"cell": {"a": 4.268, "b": 11.043, "c": 11.552}, "sites": [["Ca", "4c", 0, 0.194, 0.25], ["Bi", "8f", 0, 0.1346, 0.5679], ["O", "4c", 0, 0.7906, 0.25], ["O", "8f", 0, 0.0527, 0.1064], ["O", "8f", 0, 0.316, 0.0679]], "relaxed_in": "r²SCAN", "starting_structure": "a calculated one from the Alexandria database"}, "values": {"net_doping_per_cm3": [1e+18, 1e+19, 1e+20, 1e+21], "seebeck_coefficient_microvolt_per_K": {"300 K": [-3, -3, -3, -4], "600 K": [-5, -5, -5, -7], "900 K": [-6, -6, -6, -9]}, "seebeck_coefficient_with_scattering_by_density_of_states_microvolt_per_K": {"300 K": [3, 3, 2, -4], "600 K": [2, 2, 2, -1], "900 K": [4, 4, 4, 5]}, "seebeck_coefficient_by_axis_microvolt_per_K": {"a": {"300 K": [-2, -2, -2, -3], "600 K": [-5, -5, -5, -6], "900 K": [-6, -6, -6, -8]}, "b": {"300 K": [10, 10, 10, 19], "600 K": [25, 25, 25, 30], "900 K": [34, 34, 34, 32]}, "c": {"300 K": [-5, -5, -6, -13], "600 K": [-8, -9, -10, -21], "900 K": [-12, -12, -13, -26]}}, "conductivity_over_relaxation_time_1e18_per_ohm_m_s": {"300 K": [180, 180, 180, 170], "600 K": [170, 170, 170, 170], "900 K": [170, 170, 170, 170]}, "conductivity_over_relaxation_time_by_axis_1e18_per_ohm_m_s": {"a": {"300 K": [430, 430, 430, 420], "600 K": [430, 430, 430, 420], "900 K": [430, 430, 430, 420]}, "b": {"300 K": [9.9, 9.9, 10, 11], "600 K": [10, 10, 11, 12], "900 K": [11, 11, 11, 12]}, "c": {"300 K": [86, 86, 86, 79], "600 K": [82, 82, 82, 76], "900 K": [77, 77, 77, 72]}}, "undoped_seebeck_coefficient_microvolt_per_K": {"300 K": -3, "600 K": -5, "900 K": -6}, "undoped_seebeck_coefficient_with_scattering_by_density_of_states_microvolt_per_K": {"300 K": 3, "600 K": 2, "900 K": 4}, "undoped_seebeck_coefficient_by_axis_microvolt_per_K": {"a": {"300 K": -2, "600 K": -5, "900 K": -6}, "b": {"300 K": 10, "600 K": 25, "900 K": 34}, "c": {"300 K": -5, "600 K": -8, "900 K": -12}}, "undoped_conductivity_over_relaxation_time_1e18_per_ohm_m_s": {"300 K": 180, "600 K": 170, "900 K": 170}, "undoped_conductivity_over_relaxation_time_by_axis_1e18_per_ohm_m_s": {"a": {"300 K": 430, "600 K": 430, "900 K": 430}, "b": {"300 K": 9.9, "600 K": 10, "900 K": 11}, "c": {"300 K": 86, "600 K": 82, "900 K": 77}}, "undoped_carriers_of_each_sign_per_cm3": {"300 K": 4.3e+21, "600 K": 4.3e+21, "900 K": 4.3e+21}, "fermi_level_below_the_valence_band_top_eV": {"300 K": [0.82, 0.83, 0.83, 0.89], "600 K": [0.83, 0.83, 0.83, 0.89], "900 K": [0.83, 0.83, 0.84, 0.89]}, "conductivity_mass_in_electron_masses": {"300 K": [1.1, 1.1, 1.1, 1.1], "600 K": [1.1, 1.1, 1.1, 1.1], "900 K": [1.1, 1.1, 1.1, 1.1]}, "seebeck_mass_in_electron_masses": {"300 K": [null, null, null, null], "600 K": [0.27, 0.27, 0.26, 0.2], "900 K": [0.29, 0.29, 0.29, 0.22]}, "overlap_of_these_bands_eV": 1.42}, "ground_state": {"method": "r²SCAN", "program": "dft", "energy_above_hull_meV_per_atom": 84, "magnetic_order": "none"}, "notes_on_the_results": {"notes": ["The undoped crystal's own electrons and holes change the coefficient by 10 μV/K or more up to 10²¹ per cm³ at 300 K, up to 10²¹ at 600 K and up to 10²¹ at 900 K, and the second set's often at heavier doping and lower temperature too. Those values, of which some even have their sign reversed, hang on the overlap, and on giving electrons and holes the same relaxation time. r²SCAN can close a real gap. HSE06 gives these bands no gap.", "The bands have an overlap of 1.42 eV, against an overlap of 1.41 eV without spin–orbit coupling. A narrow gap or an overlap can change much with the method, and these results with it.", "Within 0.3 eV of their top, the valence bands have maxima at the zone-boundary point k = (0.5, 0.5, 0) (one valley). Here k is in the reciprocal axes of the conventional cell. Valleys with a barrier of under 15 meV between them count as one. Where two bands cross, the interpolation can make the crossing look like a valley.", "The sums count the calculated bands' states within 1.2 eV of the band edges, with BoltzTraP2's limit on the Fermi function's argument (fd._FD_XMAX) set to 60. For the second set, our script finds the mean squared velocity at each energy in bins of 0.005 meV, on up to eight randomly shifted k-meshes.", "BoltzTraP2 interpolated the bands from 3,613 k-points that symmetry leaves distinct, and misses further points in and around the overlap by about 1 meV. The crystal's lattice planes lie up to 11.6 Å apart, so each k-point near a band edge was put on a line of 12 across the zone, at right angles to those planes. As a check, the sums were repeated with lines of half as many, and with a Fourier series that is smoother from one line to the next, and on a coarser mesh of the interpolated bands, each time with other random shifts. That changes the given tables of Seebeck coefficients and conductivities by 2% or less, with a coefficient's size taken as at least 86 μV/K and at most 500.", "If the real crystal has a gap, even HSE06 may leave it too narrow or closed, since the structure was relaxed without one, which can move the bonds that set it.", "The undoped values hang on the overlap, and the coefficient above all on the assumption that electrons and holes have the same relaxation time. At 300, 600 and 900 K the two sets disagree even in its sign, so the bands alone don't settle it.", "The values without an axis are for grains of all orientations side by side. It can conduct under 5% as well along b as it does at best, so the coefficient there is of little use, and a few carriers of the other sign can set it.", "No doping that was calculated gives the coefficient the carriers' own sign, so they have no power factor.", "The remaining notes are on the crystal's structure and ground state.", "Another structure of this formula, one from the Materials Project in space group Pbca, lies 76 meV per atom below the crystal.", "By the formula's charges, its Bi has a partly filled s shell, so in the real crystal those ions may split into two valences and open a gap. In our tests BaBiO₃, SrBiO₃ and BiO₂ were metals with one Bi site, but had gaps in lower forms with two."]}, "run_times": {"this_property": ["r²SCAN+SOC single point with band energies, 4 runs (16 atoms, 192 k-points): from 39 s (bands at 40 k-points) to 93 s (bands at 246 k-points) on 16 vCPUs (AMD EPYC), summing to 5.1 min.", "r²SCAN+SOC single point with band energies, 12 runs (16 atoms, 192 k-points): from 91 s to 9.6 min (both of those: bands at 240 k-points) on 16 vCPUs (Intel Xeon), summing to 39 min.", "BoltzTraP2, band interpolation and Boltzmann transport, 2 runs (16 atoms, 4 bands, 3,613 irreducible k-points): 2.2 to 2.8 min each on 16 vCPUs (AMD EPYC).", "BoltzTraP2, band interpolation and Boltzmann transport, 2 runs (16 atoms, 4 bands): 89 s (3,613 irreducible k-points) and 95 s (2,577 irreducible k-points) on 4 vCPUs (Intel Xeon).", "BoltzTraP2, band interpolation and search for valleys (16 atoms, 4 bands, 744 irreducible k-points): 17 s on 4 vCPUs (Intel Xeon).", "Together these used 13 vCPU-hours."]}}